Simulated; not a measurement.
{"formula": "La2SnSi2", "space_group": "P4/mbm", "property": "plasma frequency and Fermi velocity", "method": {"name": "r²SCAN", "program": "The DFT code and BoltzTraP2 26.3.1", "known_error": "In our tests on 28 metals, its plasma frequencies missed the measured ones by 13% in the median and were mostly too high, most of all in the magnets Fe and FeSn, at 1.7 and 2.6 times the measured."}, "notes": ["BoltzTraP2 interpolated the bands from 96 irreducible k-points. The sums over the Fermi surface are at 300 K, without spin–orbit coupling. The plasma frequency is Drude's, unscreened. All electrons are taken to have one mean free path λ, which isn't calculated. Correlations that make electrons heavier are left out."], "caution": "The crystal's structure or ground state is in some doubt; see the notes after the results.", "structure": {"cell": {"a": 7.554, "c": 4.499}, "sites": [["La", "4g", 0.1816, 0.6816, 0], ["Sn", "2b", 0, 0, 0.5], ["Si", "4h", 0.3893, 0.8893, 0.5]], "relaxed_in": "r²SCAN", "starting_structure": "a calculated one, made by putting other elements into a structure from the Materials Project or the Crystallography Open Database and relaxing it with the learned potential PET-OMat"}, "values": {"plasma_frequency_eV": 3.05, "rms_fermi_velocity_1e5_m_per_s": 4.26, "resistivity_times_mean_free_path_1e-16_ohm_m2": 25.9, "lowest_plasma_frequency_eV": 2.91, "highest_plasma_frequency_eV": 3.11, "resistivity_times_mean_free_path_along_best_axis_1e-16_ohm_m2": 21.7, "resistivity_times_mean_free_path_along_worst_axis_1e-16_ohm_m2": 28.7}, "ground_state": {"method": "r²SCAN", "program": "dft", "energy_above_hull_meV_per_atom": 41, "magnetic_order": "none"}, "notes_on_the_results": {"notes": ["The plasma frequency is 3.11 eV in the ab plane and 2.91 along c, with a root mean square of 3.05. On their own k-mesh, these sums have 0.50 states per eV and atom at the Fermi level.", "The resistivity times λ is 28.7 × 10⁻¹⁶ Ω m² in the ab plane and 21.7 along c, with a harmonic mean of 25.9.", "The remaining notes are on the crystal's structure and ground state.", "Another structure of this formula, one from Alexandria in space group Cmmm, lies 32 meV per atom below the crystal."]}, "run_times": {"this_property": ["r²SCAN single point with band energies (10 atoms, 180 k-points, bands at 42 k-points): 20 s on 4 vCPUs (AMD EPYC).", "r²SCAN single point with band energies, 2 runs (10 atoms, 180 k-points): 14 s (bands at 96 k-points) and 15 s (bands at 320 k-points) on 16 vCPUs (AMD EPYC).", "BoltzTraP2, band interpolation and Boltzmann transport, 2 runs (10 atoms): 3 s (5 bands, 42 irreducible k-points) and 4 s (6 bands, 96 irreducible k-points) on 4 vCPUs (AMD EPYC).", "Together these used 9.5 vCPU-minutes."]}}